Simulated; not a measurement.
{"formula": "Mn2Rh3Zn", "space_group": "Cmmm", "property": "magnetic ground state among collinear orders", "method": {"name": "r²SCAN", "program": "dft", "known_error": "On metals of V to Ni other than oxides and halides in our tests, it told rightly whether a magnet has a net moment or is an antiferromagnet in 82 of 96, made strong magnets' net moments 14% too large on average, and gave moments to 13 of 22 that have no magnetic order. Its competing phases and elements may have used any of our builds. Put on one zero, their energies agreed within 0.13 meV per atom in nine of ten, but about one magnetic run in fifty ended in another state."}, "notes": ["The moments are spins alone, and a site's is that within a sphere whose radius is about 0.4 of its atom's shortest bond.", "A label such as Mn1 counts that element's sites, in the structure's order.", "Plain r²SCAN's moments in the antiferromagnetic metals that we tested were about right where the measured ones are large, but 1 to 2 μB too high where those are about 2 μB or less. Plain r²SCAN also gives moments, small or large, to many metals that have no magnetic order.", "r²SCAN's large moments on Mn made several metals' volumes over 5% too large in our tests."], "caution": "Some of these results are doubtful; see the notes after them.", "values": {"magnetic_order": "antiferromagnetic", "kind_of_order_is_decided_in_this_method": true, "net_moment_μB_per_formula_unit": 0.0, "site_moments_μB": {"Mn1": [3.81, -3.81], "Mn2": [3.84, -3.84], "Mn3": [3.81, -3.81], "Rh1": [0.42, -0.42, 0.2, -0.2], "Rh2": [0.25, -0.25, 0.11, -0.11]}, "list_of_orders": [{"order": "the ground state's order (spins opposed in half of the Mn1–Mn2 pairs at 3.01 Å, all of the Mn3–Mn3 pairs at 3.01 Å and none of the Mn1–Mn3 pairs at 3.02 Å)", "energy_meV_per_magnetic_atom": -72}, {"order": "spins opposed in half of the Mn1–Mn2 pairs at 3.01 Å, half of the Mn3–Mn3 pairs at 3.01 Å and half of the Mn1–Mn3 pairs at 3.02 Å", "energy_meV_per_magnetic_atom": -53}, {"order": "spins opposed in none of the Mn1–Mn2 pairs at 3.01 Å, all of the Mn3–Mn3 pairs at 3.01 Å and none of the Mn1–Mn3 pairs at 3.02 Å", "energy_meV_per_magnetic_atom": -52}, {"order": "spins opposed in all of the Mn1–Mn2 pairs at 3.01 Å, all of the Mn3–Mn3 pairs at 3.01 Å and none of the Mn1–Mn3 pairs at 3.02 Å", "energy_meV_per_magnetic_atom": -26}, {"order": "parallel spins", "energy_meV_per_magnetic_atom": 0}]}, "structure": {"cell": {"a": 4.281, "b": 12.834, "c": 5.98}, "sites": [["Mn", "2a", 0, 0, 0], ["Mn", "2d", 0, 0, 0.5], ["Mn", "4i", 0, 0.3337, 0], ["Rh", "4l", 0, 0.5, 0.2505], ["Rh", "8n", 0, 0.1674, 0.252], ["Zn", "4j", 0, 0.3346, 0.5]], "relaxed_in": "r²SCAN", "starting_structure": "a calculated one from the Alexandria database"}, "ground_state": {"method": "r²SCAN", "program": "dft", "energy_above_hull_meV_per_atom": 5}, "notes_on_the_results": {"notes": ["By their coarse meshes of k-points, the list's energies can be several meV off.", "Spins are opposed in half of the Mn1–Mn2 pairs at 2.99 Å and in none of the Mn1–Mn3 pairs at 3.02 Å.", "This is the lowest state found from 21 collinear starts. The list's distances and energies, per Mn, are from rougher runs with fewer k-points, on the structure relaxed from parallel spins. With the two compared states relaxed and with the full k-points, this state lies 75 meV per Mn below parallel spins. The list leaves out further states, from −52 up.", "In its magnetic order, a distortion shifts atoms by up to 0.01 Å, which is averaged out in the structure that is given."]}}